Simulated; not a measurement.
{"formula": "C22H16Cl4CuS18", "space_group": "P-1", "property": "effective masses", "method": {"name": "r²SCAN+rVV10 without spin–orbit coupling or phonons, as the bare bands' conductivity masses, averaged over each edge's carriers at 300 K", "program": "The DFT code and BoltzTraP2 26.3.1"}, "notes": ["A carrier's mass is the harmonic mean over directions.", "The distance to the next band is the least at one k-point, among the states within 0.1 eV of the edge.", "A density-of-states mass is that of one band with both spins which would hold as many carriers.", "The moments are held in their order, which a real crystal may have lost at 300 K. Another order, even of nearly the same energy, can halve or double a heavy mass.", "Values are capped at 50 mₑ. A heavier mass is only rough, and the interpolation's noise can make it far too light.", "Coordinates of k are in the reciprocal axes of the conventional cell.", "The remaining notes are on the crystal's structure and ground state.", "r²SCAN binds monovalent Cu in halides too weakly against divalent Cu and the metal, by 0.3 to 0.5 eV for each Cu atom in our tests against measurement. So it makes the real CuCl, CuBr and CuI unstable, and halides with less Cu too stable.", "Without a U, the gap in r²SCAN+rVV10 of a compound with moments on an open d shell can be several times too narrow.", "r²SCAN+rVV10 can choose the wrong magnetic order, or give one to a crystal that really has none."], "caution": "Some of these results are doubtful; see the notes after them.", "values": {"electron_mass_mₑ": 10, "electron_masses_by_direction_mₑ": {"at 3° from b": 4.2, "at 7° from the normal to the ab plane": 27, "at 7° from the normal to the bc plane": "over 50"}, "electron_density_of_states_mass_mₑ": 8.0, "effective_density_of_conduction_states_at_300_K_per_cm3": 5.7e+20, "conduction_bottom_at": "zone-boundary point k = (0.5, 0.5, 0.5)", "distance_to_the_next_conduction_band_of_its_spin_eV": 0.35, "distance_to_the_conduction_bottom_of_the_other_spin_eV": 0.01, "hole_mass_mₑ": 14, "hole_masses_by_direction_mₑ": {"at 14° from [1−10]": 7.2, "at 14° from the normal to the ab plane": 18, "at 16° from [110]": "over 50"}, "hole_density_of_states_mass_mₑ": 8.4, "effective_density_of_valence_states_at_300_K_per_cm3": 6.1e+20, "valence_top_at": "Γ", "distance_to_the_next_valence_band_of_its_spin_eV": 0.16, "distance_to_the_valence_top_of_the_other_spin_eV": 0.01}, "structure": {"cell": {"a": 7.72, "b": 9.305, "c": 13.94, "alpha": 71.65, "beta": 84.93, "gamma": 69.81}, "sites": [["Cu", "1a", 0, 0, 0], ["C", "2i", 0.0095, 0.9983, 0.362], ["C", "2i", 0.0421, 0.4676, 0.1258], ["C", "2i", 0.1395, 0.8789, 0.4322], ["C", "2i", 0.141, 0.7421, 0.7812], ["C", "2i", 0.2691, 0.8195, 0.7574], ["C", "2i", 0.3303, 0.6211, 0.5678], ["C", "2i", 0.3439, 0.2189, 0.775], ["C", "2i", 0.3723, 0.473, 0.6449], ["C", "2i", 0.4192, 0.7685, 0.9422], ["C", "2i", 0.4481, 0.7134, 0.5381], ["C", "2i", 0.4866, 0.7814, 0.2103], ["H", "2i", 0.0222, 0.5881, 0.0744], ["H", "2i", 0.0848, 0.4626, 0.1996], ["H", "2i", 0.1419, 0.3761, 0.0968], ["H", "2i", 0.2781, 0.1345, 0.8189], ["H", "2i", 0.32, 0.7081, 0.9754], ["H", "2i", 0.3661, 0.8945, 0.9392], ["H", "2i", 0.386, 0.8737, 0.154], ["H", "2i", 0.4531, 0.2896, 0.0127], ["S", "2i", 0.0654, 0.1621, 0.2861], ["S", "2i", 0.1127, 0.7018, 0.507], ["S", "2i", 0.1807, 0.556, 0.8699], ["S", "2i", 0.2068, 0.9993, 0.66], ["S", "2i", 0.2123, 0.3773, 0.6797], ["S", "2i", 0.3407, 0.329, 0.4183], ["S", "2i", 0.3485, 0.8989, 0.447], ["S", "2i", 0.4228, 0.6227, 0.2863], ["S", "2i", 0.4845, 0.7472, 0.8174], ["Cl", "2i", 0.0577, 0.8318, 0.1603], ["Cl", "2i", 0.1858, 0.128, 0.0284]], "relaxed_in": "r²SCAN+rVV10", "starting_structure": "a measured one from the Crystallography Open Database"}, "ground_state": {"method": "r²SCAN+rVV10", "program": "dft", "energy_above_hull_meV_per_atom": 200, "magnetic_order": "ferromagnetic", "kind_of_order_is_decided_in_this_method": false}, "notes_on_the_results": {"notes": ["Electrons, whose edge lies at the zone-boundary point k = (0.5, 0.5, 0.5): 4.20 mₑ at 3° from b, 26.7 at 7° from the normal to the ab plane and 97 at 7° from the normal to the bc plane, with a harmonic mean of 10.5. Their density-of-states mass, that of one band with both spins which would hold as many carriers as all their valleys do, is 8.04 mₑ. At the edge's own wavevector, the next band of its spin lies 0.49 eV higher. Among the states within 0.1 eV of the edge, that vertical distance falls to about 0.35 eV. The other spin's edge lies about 0.01 eV higher.", "Holes, whose edge lies at Γ: 7.16 mₑ at 14° from [1−10], 18.3 at 14° from the normal to the ab plane and 74 at 16° from [110], with a harmonic mean of 14.4. Their density-of-states mass, that of one band with both spins which would hold as many carriers as all their valleys do, is 8.38 mₑ. At the edge's own wavevector, the next band of its spin lies 0.30 eV lower. Among the states within 0.1 eV of the edge, that vertical distance falls to about 0.16 eV. The other spin's edge lies about 0.01 eV lower.", "HSE06 puts the conduction bottom at zone-boundary point k = (0, 0.5, 0.5), so the electrons' masses may differ from these.", "HSE06 puts the valence top at zone-boundary point k = (0, 0.5, 0.5), so the holes' masses may differ from these.", "The remaining notes are on the crystal's structure and ground state.", "The magnetic order is undecided, since the lowest states are too close to rank with confidence. The spins lie 7.7 Å or more apart and hardly couple, so they would be paramagnetic at all but the lowest temperatures."], "on_the_method": {"known_error": "We have no test on magnets or on crystals of molecules or on bands as narrow as its electrons' and holes', whose masses depend strongly on the functional, and whose real carriers often hop as small polarons."}}, "run_times": {"this_property": ["r²SCAN+rVV10 single point with band energies, 4 runs (61 atoms, 64 k-points, spin-polarised): from 82 s (bands at 42 k-points) to 10 min (bands at 320 k-points) on 16 vCPUs, summing to 23 min.", "BoltzTraP2, band interpolation and Boltzmann transport (61 atoms, 8 bands, 261 irreducible k-points): 4 s on 4 vCPUs (AMD EPYC).", "Together these used 6.2 vCPU-hours."]}}